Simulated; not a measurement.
{"formula": "Ti2PdCuGa2", "space_group": "P-6m2", "property": "magnetic moments under pressure", "method": {"name": "r²SCAN, from cells of slightly less and more volume with the shape and atoms relaxed, at 0 K", "program": "dft", "known_error": "In our tests of r²SCAN on three strongly magnetic metals, the net moment's fall with pressure was within 12% of the measured one in two of them, but three times too small in YFe₂, and in 29 crystals whose d ln m/d ln V was 1 or more, another meta-GGA found no magnetic order in half, and typically differed by a factor of two in the rest."}, "notes": ["The remaining notes are on the crystal's structure and ground state.", "r²SCAN can give a metal moments that are too large, or that the real one lacks, and can choose the wrong order."], "caution": "The crystal's structure or ground state is in some doubt; see the notes after the results.", "values": {"log_moment_slope_with_log_volume": 0.58, "hydrostatic_bulk_modulus_GPa": 140}, "structure": {"cell": {"a": 4.276, "c": 5.657}, "sites": [["Ti", "2g", 0, 0, 0.2483], ["Pd", "1c", "1/3", "2/3", 0], ["Cu", "1f", "2/3", "1/3", 0.5], ["Ga", "1d", "1/3", "2/3", 0.5], ["Ga", "1e", "2/3", "1/3", 0]], "relaxed_in": "r²SCAN", "starting_structure": "a calculated one from the Open Quantum Materials Database"}, "ground_state": {"method": "r²SCAN", "program": "dft", "energy_above_hull_meV_per_atom": 16, "magnetic_order": "ferromagnetic", "kind_of_order_is_decided_in_this_method": false}, "notes_on_the_results": {"notes": ["With 2% less and more volume (steps of 0.02 in ln V), and the shape and atoms relaxed, in the same magnetic order, the pressure changes by +2.93 and −2.67 GPa, which is a bulk modulus of 140 GPa. Each 1% of volume changes a by 0.27% and c by 0.46%.", "The integral of the spin density's size, which is 0.31 μB per atom, changes by −1.13% when squeezed and by +1.18% when stretched, so d ln m/d ln V is 0.58. The net moment changes by −0.012 and +0.013 μB per formula unit.", "The remaining notes are on the crystal's structure and ground state.", "The magnetic order is undecided, since the lowest states are too close to rank with confidence."]}, "run_times": {"this_property": ["r²SCAN relaxation in a fixed cell, 5 runs (6 atoms, 1,296 k-points, spin-polarised): from 10 s (1 step) to 20 s (3 steps) on 16 vCPUs (AMD EPYC), summing to 82 s."]}}